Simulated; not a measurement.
{"formula": "TeSe3O", "space_group": "P1", "property": "effective masses", "method": {"name": "r²SCAN+rVV10 without spin–orbit coupling or phonons, as the bare bands' conductivity masses, averaged over each edge's carriers at 300 K", "program": "The DFT code and BoltzTraP2 26.3.1", "known_error": "In our tests against HSE06 with spin–orbit coupling, r²SCAN's mean masses were 8% off for the electrons of 12 semiconductors and 13% off for the holes of nine, which were mostly too light."}, "notes": ["A carrier's mass is the harmonic mean over directions.", "The distance to the next band is the least at one k-point, among the states within 0.1 eV of the edge.", "Spin–orbit coupling on its heavy atoms can change the masses markedly.", "Coordinates of k are in the reciprocal axes of the conventional cell.", "The remaining notes are on the crystal's structure and ground state.", "The gap in r²SCAN+rVV10 is typically 20 to 30% too narrow, by our tests.", "With spin–orbit coupling a gap in r²SCAN+rVV10 is usually too narrow, so it needn't be nearer the real one than the gap without."], "caution": "Some of these results are doubtful; see the notes after them.", "values": {"electron_mass_mₑ": 1.3, "electron_masses_by_direction_mₑ": {"at 5° from b": 0.77, "at 21° from a": 1.7, "at 13° from [101]": 2.8}, "electron_density_of_states_mass_mₑ": 2.5, "effective_density_of_conduction_states_at_300_K_per_cm3": 1e+20, "conduction_bottom_at": "near k = (0.18, 0.48, −0.35)", "distance_to_the_next_conduction_band_eV": 0.21, "hole_mass_mₑ": 1.0, "hole_masses_by_direction_mₑ": {"at 2° from [011]": 0.52, "at 19° from the normal to the bc plane": 1.5, "at 23° from [110]": 3.1}, "hole_density_of_states_mass_mₑ": 1.6, "effective_density_of_valence_states_at_300_K_per_cm3": 4.9e+19, "valence_top_at": "zone-boundary point k = (0.5, −0.5, 0)", "distance_to_the_next_valence_band_eV": 0.61}, "structure": {"cell": {"a": 4.292, "b": 6.213, "c": 9.954, "alpha": 101.27, "beta": 98.02, "gamma": 95.71}, "sites": [["Te", "1a", 0, 0, 0], ["Te", "1a", 0.3267, 0.5529, 0.8576], ["Se", "1a", 0.1193, 0.5622, 0.3597], ["Se", "1a", 0.2708, 0.9002, 0.7171], ["Se", "1a", 0.2645, 0.2219, 0.4055], ["Se", "1a", 0.4219, 0.3339, 0.0748], ["Se", "1a", 0.8498, 0.7148, 0.5411], ["Se", "1a", 0.8767, 0.9728, 0.251], ["O", "1a", 0.3326, 0.8015, 0.0154], ["O", "1a", 0.7718, 0.6078, 0.887]], "relaxed_in": "r²SCAN+rVV10", "starting_structure": "a calculated one from the Alexandria database"}, "ground_state": {"method": "r²SCAN+rVV10", "program": "dft", "energy_above_hull_meV_per_atom": 111, "magnetic_order": "none"}, "notes_on_the_results": {"notes": ["HSE06 puts the conduction bottom at zone-boundary point k = (0, 0.5, 0), so the electrons' masses may differ from these."]}, "run_times": {"this_property": ["r²SCAN+rVV10 single point with band energies, 3 runs (10 atoms, 40 k-points): from 25 s (bands at 2 k-points) to 95 s (bands at 290 k-points) on 4 vCPUs, summing to 3.1 min.", "r²SCAN+rVV10 single point with band energies (10 atoms, 40 k-points, bands at 259 k-points): 19 s on 16 vCPUs (AMD EPYC).", "r²SCAN+rVV10 single point with band energies, 2 runs (10 atoms, 40 k-points, bands at 320 k-points): 4 s each on one H100 GPU.", "BoltzTraP2, band interpolation and Boltzmann transport (10 atoms, 3 bands, 620 irreducible k-points): 12 s on 4 vCPUs (AMD EPYC).", "Together these used 18 vCPU-minutes and 7 s of an H100."]}}